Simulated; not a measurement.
{"subject": "A step of wet etching: the Si–N bond of Si(OSi(OH)₃)(OH)₂–NHSiH₃, attacked in water by two HF, with 3 further water molecules", "context": "The cluster is a free molecule that stands for one site of nitride with silica on it, with no lattice to hold it. The etchant is met in concentrated HF. Clusters and etchants are crossed systematically, so this needn't be a workable etch, and one step's rate isn't a film's etch rate.", "cluster_smiles": "O[Si](O)(O)O[Si:1](O)(O)[NH:2][SiH3]", "etchant_smiles": "[FH:3].F", "numbered_atoms": "1 is the centre, 2 leaves it, and 3 or an atom like it attacks. Protons on N, O, S and halogens are free to move, so the names are of the starting forms.", "total_charge": 0, "method": {"search": "A learned potential (OrbMol-v2), with a correction for the solvent that we fitted to DFT, searched at random for the complexes, intermediates and saddles, with protons passing directly or by way of the other molecules. It kept only paths on which the named etchant breaks the named bond, though a water may bind the centre too, and which leave the cluster's other bonds whole. So an attack by another of the molecules, on another bond or on a capping group may be faster. Most of that search ran on a quicker network that we taught to copy the potential, which then refined the lowest. All structures are closed shells, so no path by way of radicals, or of the solid's own electrons and holes, was searched.", "structures_and_vibrations": "B3LYP-D4 in PySCF, in a C-PCM continuum of water with SMD's radii (but at least 2 Å for metals), then converged the lowest candidates, followed each saddle downhill to both its ends by relaxations in short steps, and gave the vibrations, by differences of its forces. Its basis is def2-SVP on H to F, and def2-TZVP on heavier atoms without the main groups' f functions, with diffuse functions on N, chalcogens and halogens. Every structure, vibration and energy here is from DFT or beyond. ", "energies": "Final energies are single points by PySCF, in the def2-TZVPD basis with density fitting, in SMD's continuum of water at 25 °C, with SMD18's radii for Br and I and at least 2 Å for each metal. Elements past Kr have def2's scalar-relativistic core potentials, and there is no other relativity, no spin–orbit coupling and no counterpoise correction. The second continuum is C-PCM, with 1.2 times the van der Waals radii (1.32 Å for H, and at least 2.4 Å for metals) and no surface tensions. The values in a vacuum are on the same structures. There most ions with two or more negative charges don't bind their last electrons, which only the basis holds in. CCSD(T) is a composite estimate of its basis limit in a vacuum, with ωB97M-V's solvation energy added: Hartree–Fock in quadruple zeta, MP2's correlation extrapolated from triple and quadruple zeta (both by PySCF), and Psi4's DLPNO-CCSD(T) less its local MP2 in triple zeta, with its normal cut-offs, but for a tight one on pairs and looser ones on triples. The bases are jun-cc-pV(n+d)Z for H, B to F and Al to Cl, cc-pwCVnZ for the d block, and aug-cc-pwCVnZ less its highest diffuse shell for the heavier p block, with core potentials from Cu on. The d block's outer cores and the heavier p block's d shells are correlated, and other cores are frozen. On 14 small reactions of ours, the local approximation was 0.014 eV (0.6% of their mean size) from canonical CCSD(T) on average, and at most 0.04 eV (3%), and bound every complex a little too weakly.", "charges_and_bond_orders": "Charges, Wiberg's bond orders (both in intrinsic atomic orbitals) and frontier levels are ωB97M-V's in SMD. Atoms are numbered by their lines in that point's own structure, and angles are in degrees.", "free_energies": "A free energy adds to each method's energy the zero-point and thermal terms of a rigid rotor and harmonic oscillator, with Grimme's free-rotor entropy for soft modes, at 1 mol/L. Each state is the lowest arrangement that was found for it, with no symmetry number or entropy of conformers, so values are for one bond. Changes of conformer and of hydrogen bonds, the moves of protons away from an intermediate's centre or within the reactants' and products' complexes, and a metal's uptake of water are all taken to be fast.", "barriers_and_rates": "The barrier is the largest rise in free energy along the path, from the separate reactants, their complex, or any intermediate that is reached before that rise's top. B3LYP-D4, with estimated thermal terms, judges which minima off the path are so reached. But where such a minimum seemed deep enough to raise the barrier, and its way in lay within about 30 kJ/mol of that top, ωB97M-V at 25 °C settles it for all methods. Every method's barrier is along the path that is lowest by ωB97M-V, which needn't be its own lowest. Rates are Eyring's, with no tunnelling or recrossing. The continuum is that of pure water at 25 °C at every temperature, which is a rough stand-in for a hot or concentrated bath, and its own entropy is counted in the energy. Bringing molecules together costs a gas's entropy here, so a barrier from the separate reactants probably grows too fast with temperature, by roughly 15 kJ/mol in 100 K, and these rates give no reliable activation energy."}, "known_errors": "These calculations missed their check against measurements, in every method. On 31 measured rates of molecules in water, ωB97M-V's barriers are 13 kJ/mol (17%) off on average, which is over a hundredfold in rate. It orders 49 of 53 clearly different pairs of molecules' rates rightly, but its differences are about as far off as the measured ones are large. Against 19 etch rates of Si, Ge and their compounds, each taken as one site's barrier, it's 27 kJ/mol (30%) off, and orders only 16 of 21 clear pairs rightly, so it doesn't predict selectivities. Its 22 activation energies are 30 kJ/mol (51%) too low on average. No molecule tested an oxidation, fluoride's attack on Si, or any bond of Si or Ge but Si–O, and nothing tested HfO₂, ZrO₂, a low-k film or any III–V compound but AlN. For Si–N bonds, ωB97M-V's barriers are 38 kJ/mol (40%) too low on average against six etch rates of silicon nitride, and they wrongly make it faster than silica in dilute HF. In our own tests, three new searches in place of the one, with an earlier and less thorough way of following them up, moved 102 barriers by 4 kJ/mol (6%) on average, 13 of them by over 10, and by at most 26. Converging and vibrating the structures again in a triple-zeta basis on every atom moved 21 smaller cases' barriers by 1.2 kJ/mol (1.4%) on average, and by at most 4. The forces leave out the grid's response. Adding it, on a finer grid, moved 34 structures' free energies by 0.3 kJ/mol on average (0.4% of a typical barrier), and by at most 3.", "separate_reactants": {"about": "The zero of every level is the cluster alone at 1 mol/L, and the etchant together with its waters at 1 mol/L, each in the continuum. That leaves out the coming together of HF and HF from a dilute bath, whose free energy is +4 kJ/mol by ωB97M-V at 1 mol/L, from three waters round each.", "cluster": {"centre": "Si6", "centre's_charge": 1.92, "centre's_neighbours": [{"atoms": "Si6–N9", "group": "NH(Si), which leaves", "length_ang": 1.702, "bond_order": 0.79, "charge": -1.21, "hydrogen_bonds_accepted": 0}, {"atoms": "Si6–O5", "group": "O(Si)", "length_ang": 1.635, "bond_order": 0.68, "charge": -1.02, "hydrogen_bonds_accepted": 0, "angle_from_the_leaving_atom": 104}, {"atoms": "Si6–O7", "group": "OH", "length_ang": 1.637, "bond_order": 0.76, "charge": -0.91, "hydrogen_bonds_accepted": 0, "angle_from_the_leaving_atom": 115}, {"atoms": "Si6–O8", "group": "OH", "length_ang": 1.64, "bond_order": 0.75, "charge": -0.91, "hydrogen_bonds_accepted": 0, "angle_from_the_leaving_atom": 115}], "highest_filled_eV": -9.941, "lowest_empty_eV": 0.56, "imaginary_modes_counted_as_real_per_cm": ["16i"]}, "etchant_with_its_waters": {"molecules": "2 HF + 3 H₂O", "highest_filled_eV": -11.835}}, "mechanism": "associative: the centre takes a new group, and the bond breaks afterwards", "lowest_path_found": [{"point": "the reactants' complex", "molecules": "Si₃H₁₀NO₆⁺ + 2 F⁻ + H₃O⁺ + 2 H₂O", "free_energy_at_25_C_kJ_per_mol": {"ωB97M-V": 26.4, "PBE0-D3(BJ)": 14.5, "r²SCAN-D4": 7.8, "LC-ωPBE-D3(BJ)": 21.7, "ωB97M-V in C-PCM": 29.2}, "energy_without_thermal_terms_by_ωB97M-V_kJ_per_mol": -58.3, "centre": "Si6", "centre's_charge": 1.94, "centre's_neighbours": [{"atoms": "Si6–N9", "group": "NH₂(Si), which leaves", "length_ang": 1.826, "bond_order": 0.55, "charge": -0.99, "hydrogen_bonds_accepted": 0}, {"atoms": "Si6–O5", "group": "O(Si)", "length_ang": 1.601, "bond_order": 0.76, "charge": -1.01, "hydrogen_bonds_accepted": 0, "angle_from_the_leaving_atom": 104}, {"atoms": "Si6–O7", "group": "OH", "length_ang": 1.622, "bond_order": 0.78, "charge": -0.9, "hydrogen_bonds_accepted": 0, "angle_from_the_leaving_atom": 106}, {"atoms": "Si6–O8", "group": "OH", "length_ang": 1.598, "bond_order": 0.86, "charge": -0.93, "hydrogen_bonds_accepted": 0, "angle_from_the_leaving_atom": 108}]}, {"point": "saddle 1", "what": "Between the two ends of its descents, Si6–F12 forms and H26 moves from F12 to F11.", "unstable_mode_per_cm": "147i", "that_mode_mostly_changes": ["Si6–F12"], "free_energy_at_25_C_kJ_per_mol": {"ωB97M-V": 29.8, "PBE0-D3(BJ)": 32.7, "r²SCAN-D4": 26.1, "LC-ωPBE-D3(BJ)": 35.0, "ωB97M-V in C-PCM": 27.9}, "energy_without_thermal_terms_by_ωB97M-V_kJ_per_mol": -48.1, "centre": "Si6", "centre's_charge": 1.9, "centre's_neighbours": [{"atoms": "Si6–N9", "group": "NH₂(Si), which leaves", "length_ang": 1.829, "bond_order": 0.55, "charge": -0.97, "hydrogen_bonds_accepted": 0}, {"atoms": "Si6–O5", "group": "O(Si)", "length_ang": 1.616, "bond_order": 0.73, "charge": -1.01, "hydrogen_bonds_accepted": 0, "angle_from_the_leaving_atom": 101}, {"atoms": "Si6–O7", "group": "OH", "length_ang": 1.63, "bond_order": 0.78, "charge": -0.9, "hydrogen_bonds_accepted": 0, "angle_from_the_leaving_atom": 98}, {"atoms": "Si6–O8", "group": "OH", "length_ang": 1.628, "bond_order": 0.78, "charge": -0.89, "hydrogen_bonds_accepted": 0, "angle_from_the_leaving_atom": 98}, {"atoms": "Si6–F12", "group": "F", "length_ang": 2.375, "bond_order": 0.16, "charge": -0.62, "hydrogen_bonds_accepted": 1, "angle_from_the_leaving_atom": 174}], "other_changing_bonds": [{"atoms": "F11–H26", "length_ang": 1.092, "bond_order": 0.46}, {"atoms": "F12–H26", "length_ang": 1.198, "bond_order": 0.36}]}, {"point": "intermediate 1", "what": "an adduct", "molecules": "Si₃H₁₀NO₆F + HF + 3 H₂O", "free_energy_at_25_C_kJ_per_mol": {"ωB97M-V": -15.4, "PBE0-D3(BJ)": -12.3, "r²SCAN-D4": -19.7, "LC-ωPBE-D3(BJ)": -11.4, "ωB97M-V in C-PCM": -11.2}, "energy_without_thermal_terms_by_ωB97M-V_kJ_per_mol": -99.2, "centre": "Si6", "centre's_charge": 1.91, "centre's_neighbours": [{"atoms": "Si6–N9", "group": "NH₂(Si), which leaves", "length_ang": 2.024, "bond_order": 0.38, "charge": -0.94, "hydrogen_bonds_accepted": 0}, {"atoms": "Si6–O5", "group": "O(Si)", "length_ang": 1.647, "bond_order": 0.67, "charge": -1.03, "hydrogen_bonds_accepted": 0, "angle_from_the_leaving_atom": 90}, {"atoms": "Si6–O7", "group": "OH", "length_ang": 1.664, "bond_order": 0.72, "charge": -0.9, "hydrogen_bonds_accepted": 0, "angle_from_the_leaving_atom": 84}, {"atoms": "Si6–O8", "group": "OH", "length_ang": 1.667, "bond_order": 0.7, "charge": -0.89, "hydrogen_bonds_accepted": 1, "angle_from_the_leaving_atom": 85}, {"atoms": "Si6–F11", "group": "F", "length_ang": 1.695, "bond_order": 0.53, "charge": -0.64, "hydrogen_bonds_accepted": 0, "angle_from_the_leaving_atom": 176}], "imaginary_modes_counted_as_real_per_cm": ["7i"]}, {"point": "saddle 2", "what": "Between the two ends of its descents, Si6–N9 breaks.", "unstable_mode_per_cm": "169i", "that_mode_mostly_changes": ["Si6–N9"], "free_energy_at_25_C_kJ_per_mol": {"ωB97M-V": -9.6, "PBE0-D3(BJ)": -4.7, "r²SCAN-D4": -15.7, "LC-ωPBE-D3(BJ)": -0.7, "ωB97M-V in C-PCM": -2.9}, "energy_without_thermal_terms_by_ωB97M-V_kJ_per_mol": -89.0, "centre": "Si6", "centre's_charge": 1.94, "centre's_neighbours": [{"atoms": "Si6–N9", "group": "NH₂(Si), which leaves", "length_ang": 2.371, "bond_order": 0.23, "charge": -0.97, "hydrogen_bonds_accepted": 0}, {"atoms": "Si6–O5", "group": "O(Si)", "length_ang": 1.63, "bond_order": 0.69, "charge": -1.02, "hydrogen_bonds_accepted": 0, "angle_from_the_leaving_atom": 81}, {"atoms": "Si6–O7", "group": "OH", "length_ang": 1.641, "bond_order": 0.76, "charge": -0.89, "hydrogen_bonds_accepted": 0, "angle_from_the_leaving_atom": 86}, {"atoms": "Si6–O8", "group": "OH", "length_ang": 1.644, "bond_order": 0.74, "charge": -0.89, "hydrogen_bonds_accepted": 1, "angle_from_the_leaving_atom": 85}, {"atoms": "Si6–F11", "group": "F", "length_ang": 1.653, "bond_order": 0.55, "charge": -0.62, "hydrogen_bonds_accepted": 0, "angle_from_the_leaving_atom": 179}]}, {"point": "the products' complex", "molecules": "Si₂H₅O₆F + SiH₆N⁺ + F⁻ + 3 H₂O", "free_energy_at_25_C_kJ_per_mol": {"ωB97M-V": -50.8, "PBE0-D3(BJ)": -55.4, "r²SCAN-D4": -62.4, "LC-ωPBE-D3(BJ)": -47.2, "ωB97M-V in C-PCM": -52.2}, "energy_without_thermal_terms_by_ωB97M-V_kJ_per_mol": -135.0, "centre": "Si6", "centre's_charge": 2.0, "centre's_neighbours": [{"atoms": "Si6–N9", "group": "NH₃(Si), which leaves", "length_ang": 4.328, "bond_order": 0, "charge": -0.81, "hydrogen_bonds_accepted": 0}, {"atoms": "Si6–O5", "group": "O(Si)", "length_ang": 1.623, "bond_order": 0.71, "charge": -1.02, "hydrogen_bonds_accepted": 0}, {"atoms": "Si6–O7", "group": "OH", "length_ang": 1.618, "bond_order": 0.79, "charge": -0.94, "hydrogen_bonds_accepted": 0}, {"atoms": "Si6–O8", "group": "OH", "length_ang": 1.609, "bond_order": 0.81, "charge": -0.95, "hydrogen_bonds_accepted": 0}, {"atoms": "Si6–F12", "group": "F", "length_ang": 1.611, "bond_order": 0.61, "charge": -0.59, "hydrogen_bonds_accepted": 0}]}], "barrier": {"at_25_C_kJ_per_mol": {"ωB97M-V": 29.8, "PBE0-D3(BJ)": 32.7, "r²SCAN-D4": 26.1, "LC-ωPBE-D3(BJ)": 35.0, "ωB97M-V in C-PCM": 29.2}, "range_over_the_methods_kJ_per_mol": 8.9, "that_range_as_percent_of_ωB97M-V's_barrier": 30, "by_ωB97M-V_it_runs": "from the separate reactants to saddle 1", "its_parts_by_ωB97M-V_kJ_per_mol": {"energy_in_a_vacuum": -40.7, "the_continuum": -7.4, "zero_point_energy": 16.6, "thermal_enthalpy": -3.3, "minus_T_times_entropy": 64.6}, "the_same_rise_by_the_structures'_B3LYP-D4_kJ_per_mol": 23.3}, "rates": [{"celsius": 25, "barrier_by_ωB97M-V_kJ_per_mol": 29.8, "log10_of_the_rate_per_second_with_1_mol_per_L_of_etchant_with_its_parts_together": {"ωB97M-V": 7.6, "PBE0-D3(BJ)": 7.1, "r²SCAN-D4": 8.2, "LC-ωPBE-D3(BJ)": 6.7, "ωB97M-V in C-PCM": 7.7}}, {"celsius": 80, "barrier_by_ωB97M-V_kJ_per_mol": 41.7, "log10_of_the_rate_per_second_with_1_mol_per_L_of_etchant_with_its_parts_together": {"ωB97M-V": 6.7, "PBE0-D3(BJ)": 6.3, "r²SCAN-D4": 7.2, "LC-ωPBE-D3(BJ)": 5.9, "ωB97M-V in C-PCM": 6.6}}], "net_reaction": {"about": "That bond's reaction with the neutral reagent, between separate molecules in the continuum with no explicit water, each at 1 mol/L but for water, which is pure. Against eight measured equilibria, ωB97M-V's net reactions are 28 kJ/mol (109%) too favourable for the four in which HF replaces a borate's OH, and 6 (47%) off on average for the rest. Against the NBS tables (Wagman et al., J. Phys. Chem. Ref. Data 11, Suppl. 2, 1982), ωB97M-V in SMD hydrates a lone HF 14 kJ/mol (43%) too weakly, and a water 4 kJ/mol (16%) too strongly, which by itself makes the side with HF too high.", "smiles": "F + O[Si](O)(O)O[Si](O)(O)N[SiH3] >> N[SiH3] + O[Si](O)(O)O[Si](O)(O)F", "free_energy_at_25_C_kJ_per_mol": {"ωB97M-V": -68.6, "PBE0-D3(BJ)": -64.0, "r²SCAN-D4": -74.2, "LC-ωPBE-D3(BJ)": -61.9, "CCSD(T)": -69.9, "ωB97M-V in C-PCM": -72.2}, "energy_without_thermal_terms_by_ωB97M-V_kJ_per_mol": -58.9}, "starts_in_the_search": 9822, "series": ["Si(OH)₂R–NHSiH₃, in which what changes is the group R on the centre", "Si(OSi(OH)₃)(OH)₂–NHSiH₃ with each etchant"], "structures_ang": {"the separate cluster": ["O -2.575 -1.842 -0.080", "Si -1.360 -1.075 -0.852", "O -0.640 -1.980 -2.007", "O -1.985 0.238 -1.595", "O -0.277 -0.688 0.290", "Si 0.190 0.273 1.528", "O 0.645 -0.624 2.820", "O -1.072 1.108 2.158", "N 1.421 1.245 0.867", "Si 2.025 1.239 -0.762", "H -3.312 -2.202 -0.596", "H -0.121 -2.755 -1.745", "H -1.404 0.783 -2.149", "H 1.427 -1.189 2.734", "H -1.462 1.815 1.622", "H 1.875 1.906 1.500", "H 2.972 2.371 -0.892", "H 2.731 -0.025 -1.098", "H 0.921 1.402 -1.743"], "the reactants' complex": ["O -1.644 2.890 -0.916", "Si -0.992 1.393 -0.886", "O -0.227 1.181 -2.304", "O -2.183 0.313 -0.653", "O 0.105 1.268 0.324", "Si 0.932 0.687 1.567", "O 1.147 1.888 2.635", "O 2.287 -0.086 1.221", "N -0.211 -0.497 2.358", "Si -1.642 0.170 3.295", "F 2.500 -1.358 -0.915", "F -1.240 -1.868 0.367", "O -0.531 -1.272 -3.515", "O 0.368 -2.467 -1.395", "O 2.360 0.826 -2.389", "H -2.258 3.141 -0.209", "H 0.780 1.113 -2.320", "H -1.916 -0.582 -0.304", "H 1.783 1.804 3.362", "H 2.392 -0.631 0.367", "H 0.326 -1.128 2.972", "H -2.605 -0.940 3.411", "H -1.118 0.606 4.601", "H -2.162 1.288 2.488", "H -0.596 -1.135 1.586", "H -0.297 -2.238 -0.634", "H -0.543 -0.343 -3.182", "H -1.455 -1.490 -3.713", "H 1.279 -2.006 -1.186", "H 0.000 -2.043 -2.245", "H 2.485 0.004 -1.848", "H 2.874 1.512 -1.936"], "saddle 1": ["O -2.535 0.351 0.302", "Si -1.614 -0.217 1.551", "O -1.155 0.979 2.548", "O -2.388 -1.298 2.480", "O -0.337 -0.894 0.798", "Si 0.416 -1.369 -0.550", "O -0.505 -1.561 -1.881", "O 1.746 -2.281 -0.327", "N 1.264 0.172 -1.053", "Si 2.524 0.122 -2.363", "F -2.263 -3.702 1.417", "F -0.568 -3.485 -0.107", "O 2.348 1.451 1.189", "O -0.899 2.053 -1.224", "O 0.057 2.982 1.173", "H -1.231 2.512 -2.011", "H -0.737 1.776 2.131", "H -2.420 -2.229 2.144", "H -1.048 -2.365 -1.880", "H 1.575 -3.203 -0.077", "H 1.712 0.591 -0.193", "H 3.772 -0.337 -1.726", "H 2.644 1.502 -2.873", "H 2.056 -0.809 -3.406", "H 2.323 0.888 1.978", "H -1.454 -3.605 0.691", "H -3.407 0.726 0.503", "H 1.592 2.074 1.293", "H -1.651 1.530 -0.870", "H 0.523 0.869 -1.296", "H -0.056 3.920 1.387", "H -0.284 2.857 0.254"], "intermediate 1": ["O 1.030 3.051 0.051", "Si 0.110 2.121 -0.916", "O -1.440 1.986 -0.409", "O 0.127 2.944 -2.332", "O 0.742 0.641 -1.108", "Si 0.805 -0.980 -0.826", "O 1.307 -1.958 -2.074", "O 0.074 -1.561 0.555", "N -1.023 -1.186 -1.669", "Si -1.161 -0.921 -3.446", "F 2.343 -0.924 -0.117", "F 1.312 2.552 2.646", "O -1.803 0.131 1.560", "O 1.489 -1.613 2.936", "O 0.081 0.683 3.425", "H 1.121 2.838 1.009", "H -1.650 1.347 0.316", "H -0.253 2.522 -3.116", "H 2.256 -2.152 -2.075", "H 0.658 -1.637 1.344", "H -1.343 -2.136 -1.442", "H -0.244 0.170 -3.827", "H -0.834 -2.189 -4.122", "H -2.560 -0.528 -3.731", "H -1.674 -0.573 -1.164", "H 1.326 -2.360 3.534", "H -2.678 -0.226 1.773", "H -0.694 0.542 2.820", "H -1.268 -0.622 1.203", "H 2.455 -1.530 2.888", "H 0.629 -0.135 3.322", "H 0.760 1.703 2.993"], "saddle 2": ["O -0.102 2.957 -0.473", "Si -1.002 1.990 -1.426", "O -2.543 1.813 -0.913", "O -1.036 2.782 -2.858", "O -0.286 0.537 -1.553", "Si -0.330 -1.089 -1.442", "O 0.615 -1.961 -2.463", "O -0.896 -1.747 -0.047", "N 1.657 -0.699 -0.209", "Si 2.949 0.221 -0.994", "F -1.722 -1.350 -2.293", "F 0.993 1.728 1.616", "O -2.686 -0.008 1.120", "O 0.371 -2.126 2.368", "O -0.577 0.398 2.770", "H 0.330 2.542 0.311", "H -2.706 1.191 -0.162", "H -1.617 2.444 -3.556", "H 1.549 -2.095 -2.259", "H -0.329 -1.895 0.743", "H 1.301 -0.167 0.592", "H 3.354 -0.544 -2.197", "H 2.435 1.551 -1.369", "H 4.124 0.374 -0.100", "H 1.997 -1.590 0.167", "H -0.019 -2.849 2.885", "H -3.537 -0.328 1.457", "H -1.417 0.348 2.240", "H -2.238 -0.783 0.706", "H 1.332 -2.243 2.446", "H -0.214 -0.524 2.740", "H 0.253 1.124 2.154"], "the products' complex": ["O -2.762 -1.201 1.270", "Si -1.823 -0.426 0.166", "O -0.984 0.806 0.856", "O -2.738 0.157 -1.027", "O -0.777 -1.567 -0.337", "Si 0.739 -2.043 -0.670", "O 1.779 -1.536 0.461", "O 1.213 -1.671 -2.162", "N 0.839 2.282 -0.787", "Si 2.454 2.440 0.039", "F 0.957 0.722 -2.882", "F 0.707 -3.654 -0.640", "O 0.687 -0.386 2.626", "O -1.158 -2.202 3.393", "O -1.608 0.864 -3.297", "H -3.526 -0.738 1.647", "H -0.365 0.539 1.584", "H -2.315 0.432 -1.897", "H 1.443 -1.134 1.305", "H 1.140 -0.706 -2.469", "H 0.447 3.189 -1.070", "H 2.221 3.195 1.284", "H 2.914 1.064 0.288", "H 3.322 3.168 -0.906", "H 0.128 1.823 -0.173", "H -0.882 -3.110 3.195", "H 0.095 -1.062 3.051", "H 1.216 0.015 3.331", "H -1.805 -1.976 2.690", "H -1.838 0.243 -4.004", "H -0.619 0.796 -3.194", "H 0.901 1.675 -1.668"]}, "run_times": ["search by a learned potential (OrbMol-v2) plus a model of solvation (32 atoms): 1,017 s on 32 vCPUs (AMD EPYC).", "convergence of saddles, with the descents to their ends, by B3LYP-D4 in C-PCM water, in PySCF, 2 runs (32 atoms): 1,035 to 1,560 s each on 16 vCPUs (AMD EPYC, Intel Xeon).", "relaxation of the lowest candidates by B3LYP-D4 in C-PCM water, in PySCF, 4 runs (32 atoms): 189 to 841 s each on 16 vCPUs (AMD EPYC, Intel Xeon).", "vibrations by B3LYP-D4 in C-PCM water, in PySCF, 5 runs (32 atoms): 875 to 1,523 s each on 32 vCPUs (AMD EPYC).", "def2-TZVPD single points in PySCF, in four functionals in SMD water, and in ωB97M-V also in C-PCM and a vacuum, 6 runs (32 atoms): 898 to 1,179 s each on 8 vCPUs (AMD EPYC, Intel Xeon).", "search by a learned potential (OrbMol-v2) plus a model of solvation, 3 runs (13 to 19 atoms): 110 to 240 s each on 16 vCPUs (AMD EPYC, Intel Xeon).", "relaxation of the lowest candidates by B3LYP-D4 in C-PCM water, in PySCF, 2 runs (14 to 19 atoms): 283 to 333 s each on 8 vCPUs (AMD EPYC).", "vibrations by B3LYP-D4 in C-PCM water, in PySCF, 2 runs (14 to 19 atoms): 184 to 496 s each on 16 vCPUs (AMD EPYC).", "relaxation of the lowest candidates by B3LYP-D4 in C-PCM water, in PySCF, 3 runs (2 to 13 atoms): 12 to 132 s each on 4 vCPUs (AMD EPYC).", "vibrations by B3LYP-D4 in C-PCM water, in PySCF, 3 runs (2 to 13 atoms): 7 to 175 s each on 4 vCPUs (AMD EPYC).", "search by a learned potential (OrbMol-v2) plus a model of solvation, 2 runs (2 to 7 atoms): 11 to 22 s each on 4 vCPUs (AMD EPYC).", "def2-TZVPD single points in PySCF, in four functionals in SMD water, and in ωB97M-V also in C-PCM and a vacuum, 5 runs (2 to 19 atoms): 11 to 468 s each on 4 vCPUs (AMD EPYC)."]}